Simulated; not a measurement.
{"formula": "TlNpSe2F", "space_group": "P2_1/m", "property": "altermagnetism and spin splitting", "method": {"name": "r²SCAN+rVV10", "program": "dft", "known_error": "Its classing of a given order agreed with a second analysis for all 137 antiferromagnets in our tests, so it is as sure as the calculated order and structure."}, "notes": ["These values belong to the calculated collinear order, which may well not be the real one, and another order would have others.", "The values leave out spin–orbit coupling.", "The remaining notes are on the crystal's structure and ground state.", "A partly filled 5f shell has several states in r²SCAN, and a calculation can end in one that is up to 0.1 eV per atom above the lowest, with another gap and another ranking of the magnetic orders.", "The moments on neptunium are the spins alone, without the orbital moment, which opposes the spin and is usually as large or larger. The real moments on neptunium, and their order, may be quite different, or they may vanish.", "r²SCAN puts the filled 5f levels of neptunium too high and the empty ones too low, so the real gap may be much wider than r²SCAN's.", "r²SCAN+rVV10 can choose the wrong magnetic order, or give one to a crystal that really has none."], "structure": {"cell": {"a": 7.801, "b": 4.172, "c": 8.928, "beta": 106.5}, "sites": [["Tl", "2e", 0.2286, 0.25, 0.3131], ["Np", "2e", 0.3117, 0.25, 0.8189], ["Se", "2e", 0.6593, 0.25, 0.3821], ["Se", "2e", 0.6947, 0.25, 0.9605], ["F", "2e", 0.0331, 0.25, 0.7429]], "relaxed_in": "r²SCAN+rVV10", "starting_structure": "a calculated one from the Alexandria database"}, "values": {"is_altermagnet": false, "largest_spin_moment_within_a_sphere_μB": 2.56}, "ground_state": {"method": "r²SCAN+rVV10", "program": "dft", "energy_above_hull_meV_per_atom": 123, "magnetic_order": "antiferromagnetic"}, "notes_on_the_results": {"notes": ["In the calculated order, spins are parallel out to 4.17 Å, and opposed in all of the Np–Np pairs at 4.25 Å. The real crystal's pattern can be another.", "It isn't an altermagnet, since a translation takes one spin's atoms to the other's, which makes the two spins' bands the same at every k-point. None of the orders that were searched is one."]}}